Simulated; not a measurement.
{"molecule": "TiF4(thf)", "what": "The cross section and rate for the ionisation of tetrafluoro(tetrahydrofuran)titanium by electrons, with its polarisability, in the gas", "formula": "C4H8F4OTi", "ligands": {"thf": "tetrahydrofuran"}, "about": "Each species is calculated as one molecule in vacuum, in its lowest form found. Molecules are chosen to fill series, and some have never been made.", "series": ["The ions of MF4(thf), in the gas", "The ions of TiF4L (L neutral), in the gas"], "method": {"structure": "The lowest form found of the neutral, a singlet, from starts that the learned potential OrbMol-v2 proposed. It was relaxed in ωB97X-D3(BJ), in PySCF.", "cross_section": "The binary-encounter-Bethe (BEB) model of Kim and Rudd (Phys. Rev. A 50, 3954), a formula with no fitted constant, on the binding and kinetic energies of Hartree–Fock orbitals from PySCF 2.15.1. Those are in def2-TZVP. The level with the largest share (96%) of the orbital that ωB97X-D3(BJ)'s ion lacks is moved to ωB97M-V's vertical ionisation energy, as is any that lies above that, and the others keep Hartree–Fock's energies, which are often too deep. The rates depend strongly on those levels, so they're rougher than the peak. It's the total over all the ions that a collision gives, but leaves out excitation followed by autoionisation. Orbitals of like energies are listed together. Atoms beyond Ne have that basis uncontracted, and SBKJC core potentials, after Huo and Kim (Chem. Phys. Lett. 319, 576). Ionisation from those cores is left out.", "on_G₀W₀'s_levels": "The same sum, on ωB97X-D3(BJ)'s orbitals in that basis, with their binding energies from PySCF's G₀W₀ (density-fitted, by analytic continuation), and with no level moved. Each estimates a band of the photoelectron spectrum, without spin–orbit coupling, though beyond about 20 eV a real band often breaks up into satellites. Levels that DFT puts deeper than 40 eV only keep DFT's energies, and are marked so. A level's make-up is Löwdin's, in the free atoms' orbitals.", "dipole_and_polarisability": "ωB97M-V without its VV10 term, in PySCF, with all electrons in x2c-TZVPPall and diffuse functions. The polarisability is the electronic part alone, from the dipole in small static fields."}, "checks_against_measurements": ["On 1 measured peak cross section of a transition metal's compound, BEB on Hartree–Fock's levels is off by 0.30 Å² (2.0%), but that is too few to judge. BEB on G₀W₀'s levels is off by 9.7%.", "The rates, and the cross sections away from the peak, aren't checked.", "On 23 measured first photoelectron bands of transition metals' compounds (mostly closed shells), G₀W₀ is off by a mean of 0.25 eV (2.6%) and at most 0.7 eV, which passes the limit of 5% that was set beforehand. Their deeper levels aren't checked.", "On 16 measured polarisabilities (of hydrides, halides, three metallocenes and OsO4), ωB97M-V is off by a mean of 0.31 Å³ (3.6%), which passes the limit of 6% that was set beforehand, as do its trends. It had no case like this one, so this counts as unchecked."], "vertical_ionisation_energy_eV": {"ωB97M-V": 11.17, "PBE0-D3(BJ)": 10.96, "r²SCAN-D4": 10.71, "B2GP-PLYP-D3(BJ)": 11.27}, "Hartree–Fock_orbitals_[binding_eV,kinetic_eV,electrons]": [[13.2, 51.0, 2, "moved to the ionisation energy"], [13.5, 30.6, 2], [14.1, 36.8, 2], [14.4, 36.8, 2], [15.0, 52.0, 2], [16.1, 38.0, 2], [16.5, 82.1, 4], [16.9, 49.1, 2], [17.1, 79.4, 4], [17.4, 80.7, 4], [17.7, 49.1, 2], [17.9, 82.8, 2], [18.2, 69.4, 4], [18.6, 82.8, 6], [19.7, 35.1, 2], [20.2, 41.5, 2], [22.9, 38.5, 2], [23.5, 41.1, 2], [28.1, 40.1, 2], [29.7, 40.1, 2], [39.1, 67.1, 2], [41.8, 107.5, 8], [55.2, 66.5, 6], [85.4, 37.8, 2], [307.1, 436.0, 8], [561.2, 794.4, 2], [714.9, 1013.4, 8]], "BEB_cross_section_Å²": {"12 eV": 0.062, "15 eV": 0.473, "20 eV": 2.68, "30 eV": 8.02, "50 eV": 13.6, "70 eV": 15.7, "100 eV": 16.5, "200 eV": 14.5, "500 eV": 9.25, "1000 eV": 5.81}, "its_peak": {"eV": 100, "Å²": 16.5}, "BEB_rate_coefficient_for_Maxwellian_electrons_m³_per_s": {"kT = 2 eV": {"value": 8.3e-17, "with_the_methods'_highest_and_lowest_ionisation_energies": [8.1e-17, 9.7e-17]}, "kT = 3 eV": {"value": 1.1e-15, "with_the_methods'_highest_and_lowest_ionisation_energies": [1e-15, 1.1e-15]}, "kT = 5 eV": {"value": 1e-14, "with_the_methods'_highest_and_lowest_ionisation_energies": [1e-14, 1.1e-14]}, "kT = 10 eV": {"value": 7.6e-14, "with_the_methods'_highest_and_lowest_ionisation_energies": [7.6e-14, 7.7e-14]}}, "on_G₀W₀'s_levels": {"G₀W₀_levels_[binding_eV,kinetic_eV,electrons,make-up]": [[11.6, 56.8, 2, "59% O 2p, 20% H 1s"], [12.9, 31.8, 2, "50% C 2p, 48% H 1s"], [13.3, 43.4, 4, "68% C 2p"], [13.5, 60.1, 2, "38% C 2p, 27% F 2p"], [14.1, 85.4, 4, "94% F 2p"], [14.5, 85.0, 2, "97% F 2p"], [14.9, 76.8, 6, "82% F 2p"], [15.1, 48.1, 2, "39% C 2p, 25% F 2p"], [15.3, 58.8, 2, "45% F 2p, 26% C 2p"], [15.5, 77.9, 4, "80% F 2p"], [15.9, 54.9, 2, "42% F 2p, 26% C 2p"], [15.9, 85.0, 6, "80% F 2p"], [16.6, 41.4, 2, "43% C 2p, 22% H 1s"], [17.9, 31.3, 2, "55% C 2p"], [18.2, 37.8, 2, "39% C 2p, 28% O 2p"], [20.6, 39.8, 2, "30% C 2p, 28% C 2s"], [21.0, 41.7, 2, "31% C 2s, 27% C 2p"], [24.8, 41.5, 2, "52% C 2s, 21% H 1s"], [25.8, 41.6, 2, "54% C 2s"], [33.2, 67.4, 2, "57% O 2s"], [35.6, 109.0, 8, "90% F 2s"], [47.1, 65.2, 6, "95% Ti 3p", "DFT's"], [72.2, 37.1, 2, "98% Ti 3s", "DFT's"], [281.0, 435.5, 8, "99% C 1s", "DFT's"], [524.7, 793.8, 2, "100% O 1s", "DFT's"], [673.3, 1012.9, 8, "100% F 1s", "DFT's"]], "BEB_cross_section_Å²": {"12 eV": 0.0244, "15 eV": 0.725, "20 eV": 4.27, "30 eV": 10.5, "50 eV": 16.7, "70 eV": 18.9, "100 eV": 19.5, "200 eV": 16.9, "500 eV": 10.7, "1000 eV": 6.67}, "its_peak": {"eV": 96, "Å²": 19.5}, "BEB_rate_coefficient_for_Maxwellian_electrons_m³_per_s": {"kT = 2 eV": 1.2e-16, "kT = 3 eV": 1.6e-15, "kT = 5 eV": 1.5e-14, "kT = 10 eV": 1e-13}, "agreement": "Its first level, at 11.61 eV, is 4% above ωB97M-V's vertical ionisation energy. Its peak is 19% above that on Hartree–Fock's levels, and its rate at kT = 3 eV is 50% above theirs."}, "in_ωB97M-V": {"dipole_moment_D": 5.84, "mean_polarisability_Å³": 12.5}, "atoms_in_ωB97X-D3(BJ)_Å": "Ti 0.000 0.000 0.000; F 1.495 0.535 -0.758; F 0.514 0.114 1.687; F -1.087 1.206 -0.698; F -0.081 -1.627 -0.692; C -4.130 -1.322 1.155; C -3.322 -1.901 2.340; C -1.860 -1.716 1.927; O -1.890 -0.635 0.973; C -3.064 -0.852 0.163; H -4.797 -2.065 0.694; H -4.752 -0.477 1.483; H -3.547 -2.961 2.529; H -3.535 -1.346 3.265; H -1.185 -1.416 2.737; H -1.455 -2.611 1.423; H -2.828 -1.625 -0.590; H -3.289 0.094 -0.344", "run_times": ["ωB97X-D3(BJ) relaxations of a neutral species, with its vibrations, and its single points in four functionals and with spin–orbit coupling, and its ions at that structure, its Hartree–Fock orbitals and its dipole in small fields, in PySCF (18 atoms): 1,455 s on 8 vCPUs (Intel Xeon).", "ωB97X-D3(BJ) single points of a neutral and its cation, with the neutral's Hartree–Fock orbitals and G0W0 levels, in PySCF (18 atoms): 171 s on 8 vCPUs (AMD EPYC)."]}